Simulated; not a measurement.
{"formula": "Y6TeO12", "space_group": "R-3", "property": "dielectric response", "method": {"name": "r²SCAN perturbation theory, at 0 K", "program": "dft", "known_error": "In our tests against measurements, in r²SCAN, electronic permittivities of main-group and closed-shell compounds were typically 4% too high (65 crystals), and static ones under 20 were 4% off (85, mostly measured at room temperature)."}, "notes": ["The indices and the reflectance, at normal incidence, hold well below the gap and above the vibrations, and the polarisability is by Clausius and Mossotti's relation. A single permittivity is a mean over directions, and the single index and the reflectance follow from the mean electronic permittivity. The principal indices are listed lowest first, and the birefringence is their spread.", "Tensors have x along a and y in the plane of a and b, and a Born tensor is that of the atom at its site's listed position, with a row for each direction of the field. An element's sites are numbered in the structure's order.", "The listed frequencies are harmonic, at Γ and transverse, with each degenerate set given once. Stability away from Γ wasn't calculated.", "The values leave out spin–orbit coupling.", "The remaining notes are on the crystal's structure and ground state.", "The gap in r²SCAN is typically 20 to 30% too narrow, by our tests."], "values": {"static_permittivity": 14.0, "electronic_permittivity": 3.86, "ionic_permittivity": 10.2, "refractive_index": 1.96, "principal_refractive_indices": [1.946, 1.974, 1.974], "birefringence": 0.028, "reflectance_below_the_gap": 0.106, "electronic_polarisability_Å3_per_formula_unit": 30.1, "static_permittivity_tensor": [[14.3, 0, 0], [0, 14.3, 0], [0, 0, 13.5]], "electronic_permittivity_tensor": [[3.9, 0, 0], [0, 3.9, 0], [0, 0, 3.79]], "born_charges_e": [{"site": "Y", "mean": 3.77, "tensor": [[4.04, 0.21, -0.29], [0.15, 3.5, 0.01], [-0.37, 0.19, 3.77]]}, {"site": "Te", "mean": 5.17, "tensor": [[5.48, -0.1, 0], [0.1, 5.48, 0], [0, 0, 4.54]]}, {"site": "O1", "mean": -2.49, "tensor": [[-2.66, -0.24, -0.08], [-0.23, -2.52, 0.14], [-0.09, 0.05, -2.3]]}, {"site": "O2", "mean": -2.14, "tensor": [[-1.89, 0.3, -0.16], [0.31, -2.29, 0.38], [-0.21, 0.47, -2.23]]}], "infrared_active_frequencies_cm-1": [134, 149, 178, 186, 231, 254, 281, 301, 352, 353, 391, 412, 435, 437, 520, 564, 600, 625], "permittivity_that_each_adds": [0.21, 0.99, 1.73, 0.64, 0.4, 0.08, 0.05, 0.81, 1.31, 1.35, 1.74, 0.04, 0.47, 0.01, 0.05, 0.0, 0.1, 0.18], "other_optical_frequencies_cm-1": [119, 149, 169, 172, 200, 214, 256, 287, 346, 348, 387, 417, 431, 459, 532, 579, 647, 702], "highest_polar_longitudinal_frequency_cm-1": 693}, "structure": {"cell": {"a": 9.784, "c": 9.334}, "sites": [["Y", "18f", 0.0415, 0.2532, 0.6441], ["Te", "3a", 0, 0, 0], ["O", "18f", 0.0318, 0.2241, 0.4011], ["O", "18f", 0.0408, 0.1849, 0.8888]], "relaxed_in": "r²SCAN", "starting_structure": "a calculated one from the Materials Project"}, "ground_state": {"method": "r²SCAN", "program": "dft", "energy_above_hull_meV_per_atom": 0, "magnetic_order": "none"}, "notes_on_the_results": {"notes": ["Of the 10.2 that the ions add to the mean permittivity, 1.74 comes from the vibration at 391 cm⁻¹ (kinetic energy 71% O and 19% Te), 1.73 from that at 178 cm⁻¹ (59% Y, 28% O and 13% Te) and 1.35 from that at 353 cm⁻¹ (92% O). The lowest vibration that adds 0.1 or more is at 134 cm⁻¹ (90% Y), and adds 0.21. The polar vibrations' mean frequency, weighted by what each adds and taken over inverse squares, is 235 cm⁻¹.", "The lowest optical vibration's kinetic energy is 90% Y, and the highest one's 100% O.", "The structure's symmetry forbids piezoelectricity."]}, "run_times": {"this_property": ["r²SCAN DFPT Γ-point phonons, permittivity and Born charges with their ground state (19 atoms, 54 k-points, 96-point k-mesh for the field's response in a reduced basis): 8.7 min on 16 vCPUs (AMD EPYC)."]}}